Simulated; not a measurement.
{"material": "amorphous In₇₄Mg₂₆ oxide", "nominal_atomic_percent": {"In": 31.22, "Mg": 10.97, "O": 57.81}, "how_its_cells_were_made": "The learned potential PET-MAD-S 1.6 cooled 6 melts of about 100 atoms (starting temperature 3100 to 3600 K) at 72 to 670 K/ps, with its pressure corrected to DFT's, to 45% of their starting temperature, and then to 300 K in a few ps. VASP, in r²SCAN+rVV10 without spin, then relaxed each glass's atoms and volume at 0 K. Springs kept the hot anions from pairing. So fast a quench leaves more disorder than a real glass has, and the composition may really crystallise or unmix.", "cell": "Number 5 of 6. One cell's values scatter about the glass's.", "atoms_in_the_cell": {"In": 32, "Mg": 11, "O": 59}, "structure": {"method": "A learned potential's quench, last relaxed in r²SCAN+rVV10 by our DFT code.", "cubic_cell_side_angstrom": 10.907, "positions_angstrom": {"In": [[9.55, 3.35, 0.26], [9.47, 3.76, 3.4], [10.08, 0.53, 8.43], [6.47, 3.78, 3.8], [7.29, 6.1, 10.77], [1.84, 2.13, 7.85], [3.67, 7.17, 6.34], [0.96, 6.78, 3.75], [3.65, 4.03, 2.44], [4.57, 0.35, 0.9], [7.52, 9.23, 7.16], [9.45, 6.26, 5.65], [6.95, 5.72, 7.55], [4.31, 4.08, 6.67], [0.53, 9.0, 6.68], [4.08, 6.96, 1.89], [2.8, 9.56, 4.12], [4.26, 10.42, 7.19], [1.79, 9.31, 1.23], [6.33, 6.8, 4.43], [9.88, 8.52, 10.01], [7.24, 0.44, 9.9], [6.92, 1.54, 6.15], [10.07, 0.12, 1.69], [10.59, 5.21, 8.5], [5.05, 8.19, 9.59], [6.92, 9.11, 1.36], [9.9, 0.84, 5.33], [3.86, 4.93, 10.01], [1.09, 5.57, 0.76], [2.02, 7.67, 9.11], [1.36, 3.8, 5.35]], "Mg": [[7.52, 1.06, 2.71], [9.59, 6.97, 2.11], [1.19, 1.62, 2.96], [8.28, 3.24, 8.26], [5.7, 9.77, 4.19], [2.02, 10.69, 9.65], [8.67, 9.12, 4.4], [6.29, 3.13, 0.83], [1.5, 2.37, 0.08], [3.89, 1.81, 4.62], [4.97, 2.11, 8.82]], "O": [[6.1, 0.71, 7.91], [5.41, 2.8, 5.32], [10.84, 6.94, 7.13], [2.57, 0.61, 0.65], [1.68, 8.16, 5.05], [3.38, 0.75, 8.55], [0.59, 0.46, 6.73], [2.55, 2.77, 3.59], [9.13, 10.86, 3.51], [5.23, 5.5, 3.06], [5.47, 8.82, 7.6], [8.04, 2.96, 1.76], [10.84, 2.39, 4.3], [7.02, 10.42, 5.46], [2.43, 5.74, 2.67], [8.55, 7.71, 0.61], [2.89, 2.5, 6.14], [0.62, 7.52, 1.76], [7.94, 5.24, 4.11], [4.11, 10.84, 5.09], [4.6, 8.12, 4.68], [0.01, 2.03, 1.42], [0.25, 6.79, 9.89], [5.67, 1.73, 10.61], [3.55, 8.94, 2.25], [7.91, 2.28, 4.33], [6.93, 7.14, 9.02], [7.1, 8.44, 3.34], [10.06, 5.03, 1.75], [0.03, 9.88, 0.3], [5.71, 4.76, 0.03], [5.44, 5.8, 6.14], [8.8, 1.88, 9.68], [5.72, 7.45, 0.69], [7.68, 7.39, 6.08], [5.8, 9.92, 10.58], [2.8, 3.76, 0.59], [8.1, 10.87, 0.96], [3.83, 6.61, 8.54], [8.84, 4.89, 7.17], [9.51, 9.66, 6.13], [6.31, 3.61, 7.87], [2.69, 8.82, 7.31], [1.26, 10.56, 3.03], [8.6, 4.72, 9.83], [0.55, 3.7, 7.32], [0.81, 1.33, 9.47], [0.45, 4.07, 10.26], [5.27, 2.68, 2.46], [9.82, 7.55, 3.97], [5.84, 10.79, 2.5], [2.9, 6.51, 0.11], [0.48, 9.41, 8.76], [8.57, 9.89, 8.92], [3.56, 3.5, 8.58], [8.85, 1.65, 7.0], [3.01, 9.09, 10.26], [2.8, 5.33, 5.8], [10.86, 5.09, 4.51]]}}, "density": {"method": "The volume that VASP's r²SCAN+rVV10 gave after the learned potential's quench.", "known_error": "It was 4% from the measured density (root mean square) in 45 oxide glasses and dense films.", "g_per_cm3": 6.25}, "thermal_conductivity": {"method": "Calculated by the harmonic theory of Allen and Feldman, in r²SCAN+rVV10 without spin, by our plane-wave PAW DFT code. That relaxed the cell's atoms again at its volume, to 0.003 eV/Å, and found its force constants by perturbation theory, at 500 eV and Γ. They were interpolated to 4×4×4 wavevectors, with the long-ranged forces of the Born charges. A mode's diffusivity sums its couplings to the others by the heat flux, and we gave that sum's delta function a Gaussian's standard deviation of 1.1 meV, which is four spacings of the lower half of the modes. The modes have Bose–Einstein statistics, and the structure is frozen at every temperature. Anharmonicity, the long free paths of sound waves, any electrons' heat and a film's interfaces are left out.", "known_error": "It usually reads low, and it failed its check on films. For about 55 bulk oxide glasses at room temperature, it gave a median 0.8 of the measured value, and 0.65 to 1.1 for eight in ten. About a quarter of those were measured as diffusivities, which we multiplied by our own heat capacities. For 19 oxide and nitride films the median was 0.8 too, but that range was 0.5 to 1.6, and it predicted the changes between one laboratory's films no better than assuming none. In–Zn and In–Ga–Zn oxides read 0.45 to 0.75, and no oxide of Hf or Zr could be checked. Other temperatures are nearly unchecked, and the cold values can be much lower still, as Si₃N₄'s was at 100 K.", "at_300_k_w_per_m_k": 0.831, "along_x_y_and_z_at_300_k_w_per_m_k": [0.84, 0.816, 0.837], "by_temperature_w_per_m_k": {"100 K": 0.442, "150 K": 0.596, "200 K": 0.705, "250 K": 0.78, "300 K": 0.831, "400 K": 0.892, "500 K": 0.925, "600 K": 0.944}}, "dielectric_response": {"method": "Perturbation theory in r²SCAN+rVV10 by our DFT code, on a shifted 2×2×2 mesh, with the ions' part from the harmonic modes at Γ. One soft mode can dominate that part in a cell.", "known_error": "These weren't themselves checked against measurements. In 356 oxide cells both constants were a median 2% above those of a method in VASP, whose static constant erred by about 25% against measured oxides. That one was 1.6 to 1.8 times too high for five of nine films with much La or Zr, and only 0.4 to 0.6 of the four highest measured constants, those of Nb₂O₅, SrTa₂O₆, LaLuO₃ and a bismuth borate.", "electronic_dielectric_constant": 4.27, "static_dielectric_constant": 15.8, "mean_born_charges_e": {"In": 3.21, "Mg": 2.06, "O": -2.13}}, "notes_on_the_results": {"remarks": ["3 of the 6 melts showed Bragg peaks at first, and ended amorphous only when cooled again, faster."]}, "run_times": ["r²SCAN+rVV10 relaxation, perturbation theory with a field and Allen–Feldman sums in our DFT code (102 atoms): 615 s on 16 vCPUs (AMD EPYC)."]}